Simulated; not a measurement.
{"formula": "PtCuAgIn", "space_group": "F-43m", "property": "Bader charges", "method": {"name": "r²SCAN, with Bader's analysis of the density", "program": "our DFT code", "known_error": "In our tests on over 100 crystals, our DFT code's and VASP's mean charges of an element differed by 0.01 e in the median, and by about 0.3 e at most, in perchlorates, where our DFT code's match a calculation with all the electrons."}, "notes": ["A Bader charge is not an oxidation state: in a salt it's usually smaller, and in an alloy it also counts how the atoms share the space.", "Our own script averages the atoms' charges, and gives any maximum of the density on a bond between two like atoms of a non-metal or metalloid to those atoms.", "Electrons between the atoms, as in an electride, count as an atom's unless the density has a maximum there.", "The values leave out spin–orbit coupling."], "values": {"mean_charges_e": {"Pt": -0.95, "Cu": 0.23, "Ag": -0.07, "In": 0.79}, "mean_basin_volumes_Å3": {"Pt": 20.9, "Cu": 12.3, "Ag": 16.4, "In": 14.9}}, "structure": {"cell": {"a": 6.363}, "sites": [["Pt", "4a", 0, 0, 0], ["Cu", "4c", 0.25, 0.25, 0.25], ["Ag", "4b", 0.5, 0.5, 0.5], ["In", "4d", 0.75, 0.75, 0.75]], "relaxed_in": "r²SCAN", "starting_structure": "a calculated one from the Alexandria database"}, "ground_state": {"method": "r²SCAN", "program": "our DFT code", "energy_above_hull_meV_per_atom": 116, "magnetic_order": "none"}, "run_times": {"this_property": ["Our DFT code, r²SCAN single point with Bader charges (4 atoms, 15×15×15 k-mesh): 24 s on 4 vCPUs (Intel Xeon)."]}}